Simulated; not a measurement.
{"formula": "K3PaO4", "space_group": "P2/c", "property": "relaxed structure and formation energy", "method": {"name": "r²SCAN", "program": "dft", "known_error": "On compounds of Pa to Cm in our tests, with or without rVV10, it missed over 50 measured formation enthalpies by 0.07 to 0.08 eV per atom and 147 volumes by 2.2% on average. Its competing phases and elements may have used any of our builds. Put on one zero, their energies agreed within 0.13 meV per atom in nine of ten, but about one magnetic run in fifty ended in another state."}, "notes": ["A learned potential took the relaxation's first steps, and DFT finished it. No distortion of lower symmetry was looked for, except any that an order of spins or orbitals brings, so the crystal may be unstable against one.", "The values with spin–orbit coupling rest on a further run, with no atom moved. All the others leave it out. With Pa to Cm we haven't tested the coupling's effect on the formation energy against measurement, and it can differ much between functionals and between programs.", "The hull is built from a list of measured and predicted phases of these elements, in the same method. Most of those were relaxed by a learned potential and then loosely by DFT, which in a few left the potential's cell as it was.", "In our tests the cohesive energies of Th to Cm missed by up to 1 eV per atom.", "A label such as K1 counts that element's sites, in the structure's order.", "The formation energy is relative to bcc K, tetragonal Pa and O₂ molecules.", "Few compounds of Pa have been made, so a missing competing phase is likelier than usual.", "Protactinium has no stable isotope, so this crystal is radioactive.", "Where empty 5f levels set the gap, that in r²SCAN can be far narrower than a hybrid functional's, and we haven't tested it against measurement.", "With spin–orbit coupling a gap in r²SCAN is usually too narrow, so it needn't be nearer the real one than the gap without."], "values": {"formation_energy_eV_per_atom": -2.691, "energy_above_hull_meV_per_atom": 0, "cohesive_energy_eV_per_atom": 5.23, "band_gap_eV": 3.67, "gap_is_direct": false, "least_direct_gap_eV": 3.74, "density_g_per_cm3": 4.69, "volume_Å3_per_atom": 18.27, "magnetic_order": "none", "formation_energy_with_spin_orbit_eV_per_atom": -2.704, "band_gap_with_spin_orbit_eV": 3.45, "least_direct_gap_with_spin_orbit_eV": 3.52, "dimensions_of_bonding": 3, "is_polar": false, "nearest_neighbours_Å": {"Pa–O": 2.09, "K–O": 2.61}, "neighbours": {"K1": "6 O (2 at 2.65, 2 at 2.69 and 2 at 3.02 Å)", "K2": "6 O (2 at 2.61, 2 at 3.09 and 2 at 3.15 Å, the nearest two 158° apart) [KO₆ octahedron, uneven bonds, angles 68 to 104°]", "K3": "6 O (2 at 2.70, 2 at 2.73 and 2 at 2.80 Å)", "Pa": "6 O (2 at 2.09, 2 at 2.26 and 2 at 2.30 Å) [PaO₆ octahedron, angles 74 to 97°]", "O1": "1 Pa at 2.09 Å and 5 K (4 at 2.61 to 2.80 and 1 at 3.15 Å)", "O2": "2 Pa at 2.26 and 2.30 Å (106° apart) and 4 K at 2.69 to 3.09 Å"}, "shortest_distances_of_other_pairs_Å": {"K–K": 3.58, "Pa–Pa": 3.63, "K–Pa": 3.69}, "lowest_mixture_of_other_formulas": [{"formula": "K5PaO5", "space_group": "C2/m", "share_of_atoms": 0.688, "formation_energy_eV_per_atom": -2.278, "structure_is_from": "Alexandria"}, {"formula": "KPaO3", "space_group": "Pm-3m", "share_of_atoms": 0.312, "formation_energy_eV_per_atom": -3.368, "structure_is_from": "the Materials Project"}], "energy_above_that_mixture_meV_per_atom": -72}, "structure": {"cell": {"a": 6.603, "b": 7.484, "c": 6.279, "beta": 109.64}, "sites": [["K", "2e", 0, 0.1226, 0.25], ["K", "2e", 0, 0.6161, 0.25], ["K", "2f", 0.5, 0.3847, 0.25], ["Pa", "2f", 0.5, 0.8784, 0.25], ["O", "4g", 0.2878, 0.3164, 0.5603], ["O", "4g", 0.3189, 0.0895, 0.0026]], "relaxed_in": "r²SCAN", "before_relaxation": {"source": "a guess, made by putting other elements into another crystal's structure, and relaxing or resizing it with learned potentials", "space_group": "P2/c", "cell": {"a": 6.625, "b": 7.504, "c": 6.256, "beta": 109.67}, "sites": [["K", "2e", 0, 0.1244, 0.25], ["K", "2e", 0, 0.6242, 0.25], ["K", "2f", 0.5, 0.386, 0.25], ["Pa", "2f", 0.5, 0.8787, 0.25], ["O", "4g", 0.2888, 0.3159, 0.5597], ["O", "4g", 0.3184, 0.0894, 0.0007]]}}, "notes_on_the_results": {"notes": ["Through its 6 O, Pa shares edges with 2 Pa. That count leaves out K.", "Another structure of this formula, one from Alexandria in space group Cmmm, lies 27 meV per atom above the crystal.", "The relaxed crystal is itself among the listed phases, one built by analogy with a form of K₃SbO₄.", "No moments survive from a start with parallel spins.", "The band gap is indirect, from a point near k = (0.44, 0, −0.44) to the zone-boundary point k = (0.5, 0.5, 0). The least direct gap lies at the zone-boundary point k = (0.5, 0.5, 0). Here k is in the reciprocal axes of the conventional cell."]}, "run_times": {"relaxation_and_ground_state": ["The learned potential PET-MAD, first guess at the structure, which DFT may not use (16 atoms): 8 s on 4 vCPUs (AMD EPYC).", "r²SCAN single point, 2 runs (16 atoms): 15 s (36 k-points, spin-polarised) and 16 s (24 k-points) on 4 vCPUs (Intel Xeon).", "r²SCAN single point (16 atoms, 144 k-points): 10 s on 16 vCPUs (Intel Xeon).", "r²SCAN relaxation (16 atoms, 36 k-points, 6 steps): 14 s on 16 vCPUs (Intel Xeon).", "r²SCAN single point with band energies (16 atoms, 36 k-points, bands at 86 k-points): 10 s on 16 vCPUs (Intel Xeon).", "r²SCAN single point with band energies, 2 runs (16 atoms, 36 k-points): 24 s (bands at 36 k-points) and 36 s (bands at 20 k-points) on 4 vCPUs (Intel Xeon).", "r²SCAN+SOC single point with band energies, 2 runs (16 atoms, 24 k-points): 10 s (bands at 15 k-points) and 13 s (with a search for the band edges over many further k-points) on 16 vCPUs (Intel Xeon).", "Together these used 22 vCPU-minutes."]}}